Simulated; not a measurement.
{"formula": "Zr4GaSn", "space_group": "P4/mcc", "property": "plasma frequency and Fermi velocity", "method": {"name": "r²SCAN", "program": "The DFT code and BoltzTraP2 26.3.1", "known_error": "In our tests on 28 metals, its plasma frequencies missed the measured ones by 13% in the median and were mostly too high, most of all in the magnets Fe and FeSn, at 1.7 and 2.6 times the measured."}, "notes": ["BoltzTraP2 interpolated the bands from 3570 irreducible k-points. The sums over the Fermi surface are at 300 K, without spin–orbit coupling. The plasma frequency is Drude's, unscreened. All electrons are taken to have one mean free path λ, which isn't calculated. Correlations that make electrons heavier are left out."], "structure": {"cell": {"a": 6.807, "c": 5.606}, "sites": [["Zr", "8m", 0.144, 0.3389, 0], ["Ga", "2a", 0, 0, 0.25], ["Sn", "2c", 0.5, 0.5, 0.25]], "relaxed_in": "r²SCAN", "starting_structure": "a calculated one from the Alexandria database"}, "values": {"plasma_frequency_eV": 3.54, "rms_fermi_velocity_1e5_m_per_s": 3.64, "resistivity_times_mean_free_path_1e-16_ohm_m2": 15.3, "lowest_plasma_frequency_eV": 3.07, "highest_plasma_frequency_eV": 4.34, "resistivity_times_mean_free_path_along_best_axis_1e-16_ohm_m2": 11.7, "resistivity_times_mean_free_path_along_worst_axis_1e-16_ohm_m2": 18.1}, "ground_state": {"method": "r²SCAN", "program": "dft", "energy_above_hull_meV_per_atom": 46, "magnetic_order": "none"}, "notes_on_the_results": {"notes": ["The plasma frequency is 3.07 eV in the ab plane and 4.34 along c, with a root mean square of 3.54. On their own k-mesh, these sums have 0.78 states per eV and atom at the Fermi level.", "The resistivity times λ is 18.1 × 10⁻¹⁶ Ω m² in the ab plane and 11.7 along c, with a harmonic mean of 15.3."]}, "run_times": {"this_property": ["r²SCAN single point with band energies (12 atoms, 160 k-points, bands at 42 k-points): 17 s on 4 vCPUs (AMD EPYC).", "r²SCAN single point with band energies, 12 runs (12 atoms, 160 k-points): from 9 s (bands at 90 k-points) to 56 s (bands at 1,320 k-points) on 16 vCPUs (AMD EPYC), summing to 5.3 min.", "BoltzTraP2, band interpolation and Boltzmann transport, 5 runs (12 atoms): from 3 s (10 bands, 42 irreducible k-points) to 19 s (12 bands, 1,320 irreducible k-points) on 4 vCPUs (AMD EPYC), summing to 35 s.", "BoltzTraP2, band interpolation and Boltzmann transport (12 atoms, 12 bands, 3,570 irreducible k-points): 63 s on 32 vCPUs (AMD EPYC).", "Together these used 2.0 vCPU-hours."]}}